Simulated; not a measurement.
{"formula": "CsNa2CeBr8", "space_group": "P2/m", "property": "relaxed structure and formation energy", "method": {"name": "r²SCAN+rVV10", "program": "dft", "known_error": "On compounds with a large volume per atom in our tests, it missed measured formation enthalpies by 0.06 eV per atom and volumes by 1.7% on average. Its competing phases and elements may have used any of our builds. Put on one zero, their energies agreed within 0.13 meV per atom in nine of ten, but about one magnetic run in fifty ended in another state."}, "notes": ["A learned potential took the relaxation's first steps, and DFT finished it. No distortion of lower symmetry was looked for, except any that an order of spins or orbitals brings, so the crystal may be unstable against one.", "The hull is built from a list of measured and predicted phases of these elements, in the same method. Most of those were relaxed by a learned potential and then loosely by DFT, which in a few left the potential's cell as it was.", "The states at the Fermi level are averaged over about 0.1 eV.", "A label such as Br1 counts that element's sites, in the structure's order.", "The formation energy is relative to bcc Cs, bcc Na, fcc Ce and solid Br₂.", "Our list of phases has no other structure of this formula, so none was compared.", "r²SCAN leaves the 4f electron of trivalent Ce at the Fermi level, which can make an insulator a metal. A partly filled 4f shell has several states in r²SCAN, and a calculation can end in one that is up to 0.1 eV per atom above the lowest."], "caution": "Some of these results are doubtful; see the notes after them.", "structure": {"cell": {"a": 6.039, "b": 9.998, "c": 7.063, "beta": 91.47}, "sites": [["Cs", "1a", 0, 0, 0], ["Na", "2l", 0.5, 0.2684, 0.5], ["Ce", "1b", 0, 0.5, 0], ["Br", "2m", 0.2496, 0, 0.4903], ["Br", "2n", 0.2506, 0.5, 0.336], ["Br", "4o", 0.2517, 0.2978, 0.8437]], "relaxed_in": "r²SCAN+rVV10", "before_relaxation": {"source": "a calculated one from the Alexandria database", "space_group": "P2/m", "cell": {"a": 6.17, "b": 10.172, "c": 7.282, "beta": 91.03}, "sites": [["Cs", "1a", 0, 0, 0], ["Na", "2l", 0.5, 0.2719, 0.5], ["Ce", "1b", 0, 0.5, 0], ["Br", "2m", 0.2514, 0, 0.4894], ["Br", "2n", 0.2495, 0.5, 0.3263], ["Br", "4o", 0.2484, 0.3, 0.8455]]}}, "values": {"formation_energy_eV_per_atom": -1.626, "energy_above_hull_meV_per_atom": 87, "cohesive_energy_eV_per_atom": 3.23, "band_gap_eV": 0.0, "states_at_fermi_level_per_eV_per_atom": 0.05, "unenhanced_sommerfeld_coefficient_mJ_per_K2_per_mol_of_atoms": 0.11, "density_g_per_cm3": 3.73, "volume_Å3_per_atom": 35.52, "magnetic_order": "none", "dimensions_of_bonding": 3, "is_polar": false, "nearest_neighbours_Å": {"Ce–Br": 2.78, "Na–Br": 2.9, "Br–Br": 3.02, "Cs–Br": 3.53}, "neighbours": {"Cs": "8 Br (4 at 3.53, 2 at 3.74 and 2 at 3.94 Å)", "Na": "6 Br (2 at 2.90, 2 at 2.98 and 2 at 3.08 Å)", "Ce": "6 Br at 2.78 Å [CeBr₆ octahedron, angles 86 to 94°]", "Br1": "2 Br at 3.02 Å, 2 Na at 3.08 Å and 2 Cs at 3.74 and 3.94 Å", "Br2": "1 Ce at 2.78 Å and 2 Na at 2.98 Å", "Br3": "1 Ce at 2.78 Å, 1 Na at 2.90 Å and 1 Cs at 3.53 Å"}, "lowest_mixture_of_other_formulas": [{"formula": "Cs2CeBr6", "space_group": "Fm-3m", "share_of_atoms": 0.375, "formation_energy_eV_per_atom": -1.992, "structure_is_by_analogy": true}, {"formula": "NaBr", "space_group": "Fm-3m", "share_of_atoms": 0.333, "formation_energy_eV_per_atom": -1.8, "structure_is_from": "the Materials Project"}, {"formula": "CeBr4", "space_group": "I4_1/a", "share_of_atoms": 0.208, "formation_energy_eV_per_atom": -1.754, "structure_is_by_analogy": true}, {"formula": "Br2", "share_of_atoms": 0.083}], "energy_above_that_mixture_meV_per_atom": 87}, "notes_on_the_results": {"notes": ["Through its 6 Br, Na shares edges with 2 Na, and corners with 4 Ce. Through its 6 Br, Ce shares corners with 8 Na. That count leaves out Cs.", "No lower state came from starting with parallel or opposed spins. The first, coarse run had moments, which died in the relaxation.", "In our runs, under 1% of the halogen-rich crystals that began from a measured structure were metals without moments. So the real crystal may distort, split its valences or take moments, and have a gap, though HSE06 seldom opened one in such a metal's own structure."]}, "run_times": {"relaxation_and_ground_state": ["The learned potential PET-MAD, first guess at the structure, which DFT may not use (12 atoms): 10 s on 4 vCPUs (Intel Xeon).", "r²SCAN+rVV10 single point, 4 runs (12 atoms): from 11 s to 17 s (both of those: 48 k-points, light settings) on 4 vCPUs (Intel Xeon), summing to 53 s.", "r²SCAN+rVV10 single point, 6 runs (spin-polarised, light settings): from 9 s (12 atoms, 48 k-points) to 23 s (24 atoms, 24 k-points) on 16 vCPUs (Intel Xeon), summing to 95 s.", "r²SCAN+rVV10 relaxation, 3 runs (12 atoms): from 17 s (224 k-points, 2 steps) to 45 s (90 k-points, spin-polarised, 8 steps) on 16 vCPUs (Intel Xeon), summing to 87 s.", "r²SCAN+rVV10 single point with band energies (12 atoms, 120 k-points, bands at 186 k-points): 32 s on 16 vCPUs (Intel Xeon).", "Together these used 61 vCPU-minutes."]}}